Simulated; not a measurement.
{"formula": "Ba2Sr", "space_group": "I4/mmm", "property": "magnetic moments under pressure", "method": {"name": "r²SCAN, from cells of slightly less and more volume with the shape and atoms relaxed, at 0 K", "program": "dft", "known_error": "In our tests of r²SCAN on three strongly magnetic metals, the net moment's fall with pressure was within 12% of the measured one in two of them, but three times too small in YFe₂, and in 29 crystals whose d ln m/d ln V was 1 or more, another meta-GGA found no magnetic order in half, and typically differed by a factor of two in the rest."}, "caution": "Some of these results are doubtful; see the notes after them.", "values": {"log_moment_slope_with_log_volume": -0.02, "hydrostatic_bulk_modulus_GPa": 9.7}, "structure": {"cell": {"a": 5.009, "c": 15.309}, "sites": [["Ba", "4e", 0, 0, 0.3381], ["Sr", "2a", 0, 0, 0]], "relaxed_in": "r²SCAN", "starting_structure": "a calculated one from the Open Quantum Materials Database"}, "ground_state": {"method": "r²SCAN", "program": "dft", "energy_above_hull_meV_per_atom": 1, "magnetic_order": "ferromagnetic"}, "notes_on_the_results": {"notes": ["With 2% less and more volume (steps of 0.02 in ln V), and the shape and atoms relaxed, in the same magnetic order, the pressure changes by +0.20 and −0.19 GPa, which is a bulk modulus of 9.7 GPa. Each 1% of volume changes a by 0.35% and c by 0.31%.", "The integral of the spin density's size, which is 0.55 μB per atom, changes by +0.01% when squeezed and by −0.08% when stretched, so d ln m/d ln V is −0.02. The net moment changes by +0.009 and −0.009 μB per formula unit.", "Its elastic constants didn't settle whether the structure is mechanically stable, and these results are for it with its symmetry kept.", "The remaining notes are on the crystal's structure and ground state.", "DFT often gives a metal weak moments that the real one lacks, so this one's may not be real."]}, "run_times": {"this_property": ["r²SCAN relaxation in a fixed cell, 5 runs (3 atoms, 1,125 k-points, spin-polarised): from 16 s to 20 s (both of those: 1 step) on 16 vCPUs (AMD EPYC), summing to 92 s."]}}